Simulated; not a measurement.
{"formula": "BaSnSb", "space_group": "P4/nmm", "property": "optical response and colour of a metal", "method": {"name": "r²SCAN+rVV10", "program": "dft", "known_error": "In our tests on 21 metals, its reflectance near 633 nm missed the measured one by 4 percentage points in the median, but by 19 to 28 in copper, TiN and AuAl₂, and in an earlier test by 38 in VN."}, "notes": ["The spectrum is that of independent particles, without local fields or spin–orbit coupling. The free electrons' damping isn't calculated, but taken as 0.1 eV. The transitions between bands are smeared by 0.1 eV, and their lifetimes, which would smooth peaks and dips, are left out.", "A reflectance is a flat surface's at normal incidence, and the colour is that of its mirror reflection in daylight. They and ε are means over polarisations. The film is free-standing and has that mean ε, and the sunlight is AM1.5G. The sphere is far smaller than the wavelength, and a value for a range is a mean over photon energy.", "The lowest plasmon is taken as the first energy at which ε₁ rises through zero with an ε₂ under 2, or under 5 if that zero is sharp. The strongest peak of energy loss can lie far higher. Over 8 eV ε₁ often grazes zero, so the plasmon can be many eV wide, and another zero could have counted. Its energy hasn't been tested against measurement."], "values": {"unscreened_plasma_energy_of_free_electrons_eV": 3.59, "least_unscreened_plasma_energy_over_polarisations_eV": 2.53, "polarisation_of_plasmon_and_onset": "across c", "lowest_plasmon_eV": 10.92, "interband_onset_eV": null, "reflectance_percent": {"450 nm": 30, "550 nm": 33, "633 nm": 41, "650 nm": 43}, "permittivity_at_633_nm": {"ε1": 2.9, "ε2": 8.8}, "interband_ε2": {"0.5 eV": 2.2, "0.75 eV": 1.7, "1 eV": 2.8, "1.25 eV": 7.4, "1.5 eV": 14, "2 eV": 8.5, "3 eV": 7.9, "5 eV": 7.4}, "colour_CIELAB": {"L*": 65, "a*": 5, "b*": 5, "C*": 7}, "sunlight_absorbed_by_an_opaque_piece_percent": 59, "daylight_through_a_10_nm_film_percent": 46, "width_of_hyperbolic_range_eV": 0.19, "absorption_of_a_small_sphere_in_water_um2_per_um3": {"400 to 700 nm": 21, "700 to 1350 nm": 9.1}, "mean_interband_ε2_from_800_to_2500_nm": 5.3}, "structure": {"origin_choice": 2, "cell": {"a": 4.872, "c": 9.696}, "sites": [["Ba", "2c", 0.25, 0.25, 0.1906], ["Sn", "2c", 0.25, 0.25, 0.5494], ["Sb", "2c", 0.25, 0.25, 0.8316]], "relaxed_in": "r²SCAN+rVV10", "starting_structure": "a guess, made by putting other elements into a structure that a learned potential had relaxed, and scaling its cell"}, "ground_state": {"method": "r²SCAN+rVV10", "program": "dft", "energy_above_hull_meV_per_atom": 100, "magnetic_order": "none"}, "notes_on_the_results": {"notes": ["The free electrons' plasma energy is 3.59 eV (4.0 across c and 2.5 along c). The plasmon is given for light polarised across c, where the crystal conducts best. That polarisation's ε₁ first rises through zero at 1.02 eV, but with an ε₂ of 4.4 that is too damped to count as a plasmon. With such a loss a zero counts only if its width is under a fifth of its energy, and this one's width is 0.22 eV, which depends on the assumed damping. The lowest zero that is sharp, or has little loss, is the plasmon at 10.92 eV.", "Up to 8 eV, the mean ε₂ of the transitions between bands has local peaks of 14 at 1.6 eV and 9.5 at 3.9 eV. For light polarised across c, the ε₂ of the transitions between bands is already over 1 at 0.3 eV, the lowest energy that is looked at, so no onset is given. But it falls under 1 higher up. Counting only energies below 5 eV, it stays there longest from 0.54 eV, and that stretch ends at 0.87 eV. A clear window, in which it stays under 1 just above the plasmon, is looked for only where the plasmon lies under 5 eV.", "At 633 nm, by axis, ε is −1.3 + 6.6i across c and 11 + 13i along c.", "Between 0.5 and 5 eV, a small sphere of it in water absorbs with its most prominent peak at 0.95 eV, where its cross-section for each volume is 21 μm² per μm³ and ε is −3.6 + 3.4i for the polarisation that absorbs most. By 5 eV that cross-section has risen further, to 51. The sphere's plasmon needs ε₁ near −3.5 and a small ε₂.", "From 0.76 eV to 0.95 eV the crystal is hyperbolic: ε₁ is negative for one polarisation and positive for another, and in both larger in size than ε₂. The loss matters least at 0.89 eV, where ε is −7.1 + 3.3i across c and 8.7 + 4.3i along c. Its lower end is set by the positive ε₁, and just beyond it ε is 4.7 + 4.9i along c. Its upper end is set by the negative ε₁, and just beyond it ε is −3.0 + 3.4i across c."]}, "run_times": {"this_property": ["r²SCAN+rVV10 single point with independent-particle optics (6 atoms, 294 k-points, 147-point k-mesh for the optics, 111 bands, k·p interpolation between the k-points): 50 s on 4 vCPUs (AMD EPYC)."]}}